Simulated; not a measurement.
{"material": "amorphous Hf₄₇Zr₃₀Al₂₃ oxynitride with 31% N", "family": "amorphous high-κ oxides", "design": {"base": "Hf", "second": "Al", "second_percent": 23, "third": "Zr", "third_percent": 30, "fourth": null, "fourth_percent": 0, "nitrogen": 31}, "nominal_atomic_percent": {"Al": 8.74, "Hf": 17.86, "N": 19.22, "O": 42.78, "Zr": 11.4}, "method": "One cell of this glass, which learned potentials quenched from the melt and DFT then relaxed. One cell's values scatter about the glass's. Springs kept the hot anions from pairing. So fast a quench leaves more disorder than a real glass has, and the composition may really crystallise or unmix. VASP then calculated the cells in r²SCAN+rVV10 at one k-point, without spin. A cell counts as relaxed if no force is over 0.15 eV/Å. A learned potential proposes how the ions follow a strain or a field, and directions in which it slides are pinned. That can leave one cell's modulus a fifth too high. The moduli are Voigt's averages, an upper bound. Neighbours are counted within 1.32 times the cation's usual distance to its three nearest anions, and their means are over the cations. The mean bond length averages each kind of bond's median. The formation energy is from the elements' crystals and molecules, whose runs had their own cutoff and k-meshes, with no correction. The electrons' responses are plain r²SCAN's. The spectrum is of independent electrons on a finer mesh, with the empty bands raised by HSE06's shift. Tauc's line is fitted where α is 30,000 to 200,000 per cm, and no gap is given where it ends well below the cells' lowest transitions. The index is at 633 nm, from ε∞ in a finite field, with that spectrum's dispersion.", "check_against_measurements": {"summary": "Against measurements on dense films and bulk glasses of oxides and oxynitrides, this method's mean error, and its root-mean-square error in a change, were: density 1% low and 5% (45 cases); Young's modulus 18% low and 21% (29 cases); index 1% high and 3% (34 cases); dielectric constant κ 3% low and 37% (76 cases); Tauc gap 13% low and 23% (31 cases, and 1 with no value). Over amorphous materials of all sorts, they were 1% high and 2% for 50 bond lengths, and 1% high and 13% for 53 coordination numbers. No formation energy or thermal conductivity was compared.", "properties": {"density": {"bar": "met", "least_change_taken_as_resolved": "12%"}, "Young's modulus": {"bar": "missed, with an error in a change of 21% (23% among films), against a bar of 11% and 64% for predicting no change", "least_change_taken_as_resolved": "26%"}, "refractive index": {"bar": "missed, with an error in a change of 4.1% among films, against a bar of 3.5% and 19% for predicting no change", "least_change_taken_as_resolved": "7%"}, "dielectric constant κ": {"bar": "missed, with an error in a change of 37% (45% among films), against a bar of 15% and 90% for predicting no change", "least_change_taken_as_resolved": "57%"}, "Tauc gap": {"bar": "missed, with an error in a change of 23%, against a bar of 9% and 39% for predicting no change", "least_change_taken_as_resolved": "26%"}, "mean bond length": {"bar": "missed, with an error in a change of 2.7% among films, against a bar of 2% and 22% for predicting no change", "least_change_taken_as_resolved": "4%"}, "mean coordination number": {"bar": "missed, with an error in a change of 13% (15% among films), against a bar of 10% and 69% for predicting no change", "least_change_taken_as_resolved": "17%"}}}, "known_limit": "In the comparison with measurements, five of nine films with much La or Zr had a calculated κ of 1.6 to 1.8 times the measured one, though two of LaLuO₃ had a third too little. So a rise in κ that comes from adding either may not be real.", "atoms_in_the_cell": {"Al": 9, "Hf": 18, "N": 19, "O": 43, "Zr": 11}, "density_g_per_cm3": 7.179, "youngs_modulus_gpa": 168.979, "mean_coordination": 5.579, "mean_bond_length_angstrom": 2.073, "formation_energy_ev_per_atom": -2.927, "static_dielectric_constant": 21.421, "refractive_index": 2.262, "tauc_gap_ev": 3.651, "bulk_modulus_gpa": 152.989, "shear_modulus_gpa": 64.206, "electronic_dielectric_constant": 4.874, "hse06_gap_between_levels_at_gamma_ev": 3.71, "failures": [], "structure_from_the_learned_potential": {"cubic_cell_side_angstrom": 10.785, "positions_angstrom": {"Al": [[2.23, 7.676, 3.358], [8.38, 0.614, 3.476], [0.219, 10.297, 2.791], [4.506, 0.636, 9.567], [3.45, 7.801, 6.012], [1.29, 2.759, 6.085], [1.033, 4.35, 10.765], [5.501, 8.169, 9.88], [9.41, 5.528, 1.771]], "Hf": [[9.691, 5.104, 5.148], [8.063, 8.235, 7.255], [3.929, 2.571, 7.189], [8.403, 8.783, 1.256], [7.038, 3.676, 2.624], [5.731, 0.329, 1.734], [10.07, 0.085, 6.315], [0.394, 7.581, 6.371], [1.888, 5.4, 7.923], [4.247, 5.497, 4.276], [2.642, 9.404, 8.2], [1.479, 4.057, 3.002], [1.162, 1.81, 8.951], [5.492, 7.433, 2.048], [3.745, 5.609, 10.401], [0.103, 7.735, 9.857], [9.407, 3.914, 8.002], [6.551, 3.007, 9.4]], "N": [[0.021, 5.434, 6.986], [5.442, 2.441, 2.003], [1.56, 5.866, 9.846], [2.257, 7.42, 7.405], [3.884, 9.521, 6.292], [2.662, 1.588, 5.721], [4.115, 7.42, 0.258], [9.208, 9.813, 2.996], [3.932, 3.909, 5.468], [1.689, 9.154, 2.399], [6.511, 7.412, 8.46], [0.009, 4.245, 1.547], [7.751, 4.842, 8.587], [5.401, 1.236, 6.13], [3.89, 0.519, 0.542], [2.039, 3.326, 7.742], [2.752, 2.552, 2.897], [6.801, 7.734, 0.381], [1.665, 9.061, 9.96]], "O": [[0.416, 0.11, 4.526], [4.791, 6.595, 5.923], [10.539, 6.857, 4.538], [4.875, 9.331, 1.861], [8.038, 2.268, 10.638], [8.62, 3.772, 6.106], [2.813, 4.551, 1.027], [8.577, 0.997, 5.231], [7.029, 8.094, 3.08], [9.691, 8.927, 5.789], [1.948, 8.188, 5.013], [10.766, 1.912, 7.074], [8.641, 10.228, 7.792], [4.501, 9.544, 9.331], [9.361, 7.248, 2.271], [1.059, 9.995, 6.993], [5.595, 5.399, 2.795], [4.086, 0.126, 3.869], [8.268, 6.647, 5.93], [4.034, 7.549, 3.606], [6.44, 3.206, 4.483], [9.57, 6.384, 10.74], [2.299, 5.831, 3.519], [10.247, 1.031, 9.844], [8.71, 4.918, 3.404], [9.472, 9.184, 10.436], [7.912, 4.754, 1.063], [8.137, 2.174, 8.077], [6.278, 0.841, 9.291], [0.086, 0.968, 1.809], [4.488, 2.546, 9.461], [7.109, 9.01, 5.696], [1.705, 2.6, 10.679], [4.006, 5.455, 8.344], [7.387, 10.552, 0.719], [5.865, 3.521, 7.438], [10.532, 3.595, 9.644], [2.937, 0.745, 8.523], [8.477, 2.144, 2.524], [0.507, 3.692, 4.748], [6.638, 0.255, 3.55], [9.989, 7.801, 8.104], [5.71, 4.845, 10.278]], "Zr": [[3.002, 9.363, 0.753], [2.41, 10.523, 4.998], [4.389, 2.223, 4.205], [7.599, 6.003, 10.262], [5.833, 5.65, 7.533], [7.187, 2.269, 6.16], [8.721, 8.005, 4.158], [5.548, 10.205, 5.254], [9.894, 2.319, 0.851], [3.562, 2.5, 1.044], [8.319, 0.374, 9.615]]}}, "structure_relaxed_by_dft": {"cubic_cell_side_angstrom": 10.778, "positions_angstrom": {"Al": [[2.193, 7.657, 3.357], [8.368, 0.629, 3.486], [0.209, 10.289, 2.795], [4.487, 0.639, 9.563], [3.441, 7.817, 6.024], [1.265, 2.734, 6.091], [1.032, 4.35, 10.763], [5.491, 8.157, 9.839], [9.404, 5.544, 1.76]], "Hf": [[9.711, 5.084, 5.138], [8.062, 8.211, 7.248], [3.934, 2.582, 7.194], [8.384, 8.777, 1.258], [7.043, 3.688, 2.614], [5.721, 0.314, 1.733], [10.064, 0.064, 6.314], [0.399, 7.577, 6.369], [1.904, 5.391, 7.915], [4.219, 5.509, 4.251], [2.638, 9.407, 8.204], [1.481, 4.043, 2.986], [1.155, 1.812, 8.961], [5.487, 7.412, 2.018], [3.754, 5.59, 10.382], [0.086, 7.736, 9.86], [9.393, 3.922, 8.007], [6.531, 3.008, 9.423]], "N": [[0.024, 5.451, 6.98], [5.457, 2.426, 2.015], [1.563, 5.856, 9.832], [2.266, 7.415, 7.409], [3.88, 9.538, 6.297], [2.674, 1.623, 5.688], [4.116, 7.41, 0.224], [9.19, 9.809, 3.01], [4.015, 3.931, 5.476], [1.646, 9.117, 2.374], [6.499, 7.361, 8.436], [10.778, 4.245, 1.55], [7.713, 4.833, 8.576], [5.405, 1.233, 6.128], [3.87, 0.526, 0.553], [2.03, 3.317, 7.729], [2.786, 2.568, 2.894], [6.795, 7.744, 0.344], [1.655, 9.059, 9.955]], "O": [[0.423, 0.085, 4.532], [4.771, 6.63, 5.873], [10.529, 6.855, 4.544], [4.868, 9.309, 1.837], [8.024, 2.273, 10.652], [8.615, 3.786, 6.116], [2.785, 4.571, 1.042], [8.58, 0.995, 5.236], [7.027, 8.079, 3.04], [9.674, 8.908, 5.796], [1.96, 8.184, 5.009], [10.746, 1.901, 7.084], [8.624, 10.213, 7.791], [4.49, 9.548, 9.325], [9.381, 7.263, 2.259], [1.057, 9.989, 7.003], [5.596, 5.387, 2.806], [4.095, 0.124, 3.853], [8.246, 6.622, 5.933], [3.998, 7.524, 3.514], [6.479, 3.183, 4.475], [9.557, 6.371, 10.731], [2.25, 5.815, 3.547], [10.233, 1.034, 9.853], [8.698, 4.961, 3.404], [9.46, 9.182, 10.423], [7.924, 4.752, 1.064], [8.142, 2.176, 8.103], [6.254, 0.863, 9.304], [0.102, 0.98, 1.827], [4.459, 2.557, 9.473], [7.115, 8.995, 5.678], [1.711, 2.609, 10.679], [4.046, 5.433, 8.32], [7.391, 10.548, 0.727], [5.866, 3.492, 7.452], [10.533, 3.587, 9.639], [2.934, 0.751, 8.515], [8.479, 2.151, 2.532], [0.514, 3.674, 4.746], [6.631, 0.259, 3.542], [9.982, 7.8, 8.101], [5.703, 4.796, 10.376]], "Zr": [[2.989, 9.357, 0.764], [2.423, 10.538, 5.012], [4.418, 2.223, 4.192], [7.571, 5.994, 10.247], [5.853, 5.625, 7.425], [7.199, 2.264, 6.174], [8.71, 7.992, 4.151], [5.555, 10.19, 5.252], [9.879, 2.329, 0.865], [3.602, 2.532, 1.033], [8.314, 0.373, 9.609]]}}, "run_times": ["melt and quench on the learned potential PET-MAD-S 1.6 (with VASP's single points, to correct its pressure), 6 runs (100 atoms): 4,649 to 12,158 s each on 4 vCPUs (AMD EPYC, Intel Xeon).", "r²SCAN+rVV10 relaxation in VASP, 6 runs (100 atoms): 342 to 901 s each on 16 vCPUs (AMD EPYC).", "r²SCAN response to a field in VASP, 4 runs (100 atoms): 1,955 to 2,438 s each on 16 vCPUs (AMD EPYC).", "r²SCAN+rVV10 force constants in VASP, 4 runs (100 atoms): 433 to 1,125 s each on 16 vCPUs (AMD EPYC, Intel Xeon).", "r²SCAN+rVV10 elastic constants in VASP, 6 runs (100 atoms): 772 to 4,415 s each on 16 vCPUs (AMD EPYC).", "HSE06 levels in VASP, 4 runs (100 atoms): 177 to 411 s each on 16 vCPUs (AMD EPYC, Intel Xeon).", "r²SCAN optical spectrum in VASP, 4 runs (100 atoms): 512 to 1,227 s each on 16 vCPUs (AMD EPYC, Intel Xeon)."]}